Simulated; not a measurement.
{"formula": "Ti2CrRh", "space_group": "P4/mmm", "property": "plasma frequency and Fermi velocity", "method": {"name": "r²SCAN", "program": "The DFT code and BoltzTraP2 26.3.1", "known_error": "In our tests on 28 metals, its plasma frequencies missed the measured ones by 13% in the median and were mostly too high, most of all in the magnets Fe and FeSn, at 1.7 and 2.6 times the measured."}, "notes": ["BoltzTraP2 interpolated the bands from 315 irreducible k-points. The sums over the Fermi surface are at 300 K, without spin–orbit coupling. The plasma frequency is Drude's, unscreened. All electrons are taken to have one mean free path λ, which isn't calculated. Correlations that make electrons heavier are left out.", "These are the figures of the magnetic order that is given, and can change much with that order.", "The remaining notes are on the crystal's structure and ground state.", "r²SCAN puts the magnetic metals Cr, Fe and Co too low in energy beside many of their compounds, so one that has been made can seem unstable, most of all where that element is among its competing phases.", "r²SCAN can give a metal moments that are too large, or that the real one lacks, and can choose the wrong order."], "caution": "The crystal's structure or ground state is in some doubt; see the notes after the results.", "values": {"plasma_frequency_eV": 4.2, "rms_fermi_velocity_1e5_m_per_s": 4.2, "resistivity_times_mean_free_path_1e-16_ohm_m2": 12.7, "lowest_plasma_frequency_eV": 4.1, "highest_plasma_frequency_eV": 4.39, "resistivity_times_mean_free_path_along_best_axis_1e-16_ohm_m2": 10.8, "resistivity_times_mean_free_path_along_worst_axis_1e-16_ohm_m2": 13.8, "spin_polarisation_of_current_percent": -34}, "structure": {"cell": {"a": 4.362, "c": 3.029}, "sites": [["Ti", "2e", 0, 0.5, 0.5], ["Cr", "1a", 0, 0, 0], ["Rh", "1c", 0.5, 0.5, 0]], "relaxed_in": "r²SCAN", "starting_structure": "a calculated one from the Alexandria database"}, "ground_state": {"method": "r²SCAN", "program": "dft", "energy_above_hull_meV_per_atom": 65, "magnetic_order": "ferromagnetic"}, "notes_on_the_results": {"notes": ["The plasma frequency is 4.10 eV in the ab plane and 4.39 along c, with a root mean square of 4.20.", "The resistivity times λ is 13.8 × 10⁻¹⁶ Ω m² in the ab plane and 10.8 along c, with a harmonic mean of 12.7.", "The mean plasma frequency is 2.42 eV for the majority spin and 3.43 eV for the minority spin, which add in squares. In these sums the two spins have 0.11 and 0.44 states per eV and atom, with root-mean-square velocities of 5.30 and 3.86 × 10⁵ m/s. With one relaxation time, the current's spin polarisation is 34%, in favour of the minority spin.", "The remaining notes are on the crystal's structure and ground state.", "Another structure of this formula, one from OQMD in space group P4/mmm too but with its atoms arranged differently, lies 34 meV per atom below the crystal."]}, "run_times": {"this_property": ["r²SCAN single point with band energies, 3 runs (4 atoms, 3,630 k-points, spin-polarised): from 13 s (bands at 135 k-points) to 16 s (bands at 320 k-points) on 16 vCPUs (Intel Xeon), summing to 42 s.", "BoltzTraP2, band interpolation and Boltzmann transport, 2 runs (4 atoms, 12 bands): 11 s (315 irreducible k-points) and 12 s (135 irreducible k-points) on 4 vCPUs (AMD EPYC).", "Together these used 13 vCPU-minutes."]}}